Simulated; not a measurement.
{"formula": "LaRh3", "space_group": "R-3m", "property": "surface energy and work function", "of": {"face": "(0 0 0 1)", "terminations": ["Rh, with La at 0.75 Å beneath it as cut", "La, with 3 Rh at 1.53 Å beneath it as cut"]}, "method": {"name": "r²SCAN on a slab", "program": "dft", "known_error": "In our r²SCAN tests, work functions were 0.2 eV too low on average and up to 0.7 (37 faces of 16 crystals), and five elements' mean surface energies within 21% of measurement; compounds' are untested."}, "notes": ["The surface stress is rough: in our test on one face of a metal, it went from 0.8 to 1.9 N/m with the mesh and the thickness.", "The cut breaks 36.8 La–Rh (3.16 to 3.41 Å), 12.3 La–La (3.42 Å) and 12.3 Rh–Rh (2.75 Å) bonds per nm², for the two new faces together.", "The slab's two sides differ, so its energy and stress are their means, and any pair of numbers is in the order of the terminations.", "The slab is bare and stoichiometric. A learned potential (PET-OMat) chose its cut and starting positions, from which r²SCAN relaxed it, with its middle held. A reconstruction may have been missed, and no other thickness was tried."], "structure": {"cell": {"a": 5.318, "c": 26.576}, "sites": [["La", "3a", 0, 0, 0], ["La", "6c", 0, 0, 0.1382], ["Rh", "3b", 0, 0, 0.5], ["Rh", "6c", 0, 0, 0.3324], ["Rh", "18h", 0.1674, 0.8326, 0.2525]], "relaxed_in": "r²SCAN", "starting_structure": "a measured one from the Crystallography Open Database", "slab": {"atoms": 24, "thickness_A": 17.7, "surface_cell": {"a": 5.32, "b": 5.32, "gamma": 120.0}}}, "values": {"mean_surface_energy_J_per_m2": 1.51, "work_function_eV": [3.02, 1.84], "mean_tensile_surface_stress_averaged_over_directions_N_per_m": 3.1, "outer_atoms_move_out_from_slab_middle_A": [{"Rh": -0.17}, {"La": -0.1}]}, "ground_state": {"method": "r²SCAN", "program": "dft", "energy_above_hull_meV_per_atom": 0, "magnetic_order": "none"}, "notes_on_the_results": {"notes": ["Another cut of this face gives 1.48 J/m²."]}, "run_times": {"this_property": ["The learned potential PET-OMat, first guess at the structure, which DFT may not use (12 atoms): 10 s on 4 vCPUs (Intel Xeon).", "The learned potential PET-OMat, screening and relaxations of candidate slabs, 3 runs (at most 112 atoms): from 64 s (1 face) to 4.2 min (12 faces) on 16 vCPUs, summing to 6.5 min.", "r²SCAN relaxation in a fixed cell, 5 runs (cell with vacuum): from 43 s (24 atoms, 49 k-points, 4 steps) to 5.2 min (48 atoms, 28 k-points, 9 steps) on 16 vCPUs (Intel Xeon), summing to 12 min.", "r²SCAN single point, 10 runs: from 39 s (24 atoms, 121 k-points, cell with vacuum) to 3.4 min (72 atoms, 44 k-points, cell with vacuum) on 16 vCPUs (Intel Xeon), summing to 19 min.", "Together these used 9.9 vCPU-hours.", "These runs were for 5 cuts of its faces together."]}}